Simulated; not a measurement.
{"formula": "SiS2", "space_group": "Ibam", "property": "relaxed structure and ground state", "method": {"name": "vdW-DF3-opt2", "program": "VASP 6.6.1", "in_general": "The crystal is relaxed with density functional theory in VASP, a plane-wave PAW code, using vdW-DF3-opt2, a nonlocal van der Waals functional, with spin. DFT starts from a learned potential's guess (PET-MAD or PET-OMat) where that lies near the starting structure, and from the starting structure too where the guess goes far. A few collinear magnetic orders are tried wherever a moment survives, and the relaxation keeps the starting symmetry unless such an order lowers it. All this is at 0 K, for perfectly ordered crystals, without zero-point energy, spin–orbit coupling or a Hubbard U. VASP gives the energies, forces and stresses, and our own optimiser moves the atoms and the cell, with the stress corrected for the finite cutoff."}, "values": {"volume_Å3_per_atom": 23.78, "density_g_per_cm3": 2.15, "formation_energy_eV_per_atom": -0.654, "band_gap_eV": 2.5, "least_direct_gap_eV": 2.83, "magnetic_order": "none"}, "structure": {"cell": {"a": 5.48, "b": 9.361, "c": 5.561}, "sites": [["Si", "4a", 0, 0, 0.25], ["S", "8j", 0.2159, 0.1208, 0]], "relaxed_in": "vdW-DF3-opt2", "starting_structure": "a measured one from the Crystallography Open Database", "before_relaxation": {"space_group": "Ibam", "cell": {"a": 5.6, "b": 9.55, "c": 5.53}, "sites": [["Si", "4a", 0, 0, 0.25], ["S", "8j", 0.208, 0.119, 0]]}}, "measured": ["Measured at an unlisted temperature: a = 5.600 Å, b = 9.550 Å and c = 5.530 Å (Zintl and Loosen, Zeitschrift für Physikalische Chemie, 1935; COD 1010272). Cells that old were often given in kX units, and so may be 0.2% too short. The relaxed volume is 3.5% smaller. In the measured cell, the relaxed fractional coordinates put every atom within 0.05 Å of its measured place."], "notes_on_the_results": {"notes": ["Relaxed SiS₂: space group Ibam, 6 atoms in the primitive cell, 23.78 Å³ per atom, 2.15 g/cm³", "Neighbours: Si has 4 S at 2.15 Å [SiS₄ tetrahedron, angles 99 to 116°]. S has 2 Si at 2.15 Å (81° apart). The shortest Si–Si distance is 2.78 Å.", "The strongest bonds, judged by their lengths, form chains, and the shortest contact between those is S–S at 3.66 Å.", "Formation energy: −0.654 eV per atom, from Si (space group Fd-3m) and orthorhombic S₈ (space group Fddd).", "Magnetism: no moments survive from a start with parallel spins.", "Band gap (vdW-DF3-opt2): 2.50 eV, indirect, from a point near k = (0.55, 0, 0) to the zone-boundary point k = (0, 1, 0). The least direct gap is 2.83 eV, at the zone-boundary point k = (0, 1, 0). Here k is in the reciprocal axes of the conventional cell."]}, "run_times": {"this_calculation": ["VASP, vdW-DF3-opt2 single point (6 atoms, 32 k-points, spin-polarised, light settings): 25 s on 16 vCPUs (AMD EPYC).", "The learned potential PET-OMat, finite-difference Hessian to precondition DFT's relaxation, 3 runs (6 atoms): 7 to 13 s each on 4 vCPUs (AMD EPYC), summing to 29 s.", "VASP, vdW-DF3-opt2 relaxation, 3 runs (6 atoms): from 37 s (32 k-points, 3 steps) to 98 s (32 k-points, 6 steps) on 16 vCPUs (AMD EPYC), summing to 3.4 min.", "VASP, vdW-DF3-opt2 single point with band energies (6 atoms, 72 k-points, bands at 106 k-points): 34 s on 16 vCPUs (AMD EPYC).", "Together these used 71 vCPU-minutes."]}}